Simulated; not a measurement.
{"formula": "Pb2InBr5", "space_group": "P2_1/c", "property": "relaxed structure and formation energy", "method": {"name": "r²SCAN+rVV10", "program": "dft"}, "notes": ["A learned potential took the relaxation's first steps, and DFT finished it. No distortion of lower symmetry was looked for, except any that an order of spins or orbitals brings, so the crystal may be unstable against one.", "The values with spin–orbit coupling rest on a further run, with no atom moved. All the others leave it out. In our tests on four compounds of Pb, formation energies lay 0.12 eV per atom below measured enthalpies on average without the coupling, and 0.03 below with it.", "The hull is built from a list of measured and predicted phases of these elements, in the same method. Most of those were relaxed by a learned potential and then loosely by DFT, which in a few left the potential's cell as it was.", "Without spin–orbit coupling, which lowers free atoms of Tl, Pb, Bi and Po, the cohesive energy is too high.", "A label such as Pb1 counts that element's sites, in the structure's order.", "The formation energy is relative to fcc Pb, fcc In and solid Br₂.", "Without spin–orbit coupling, the gap in r²SCAN+rVV10 of a halide of Tl or Pb is typically about 10% too narrow.", "With spin–orbit coupling a gap in r²SCAN+rVV10 is usually too narrow, so it needn't be nearer the real one than the gap without."], "caution": "Some of these results are doubtful; see the notes after them.", "values": {"formation_energy_eV_per_atom": -0.985, "energy_above_hull_meV_per_atom": 0, "cohesive_energy_eV_per_atom": 3.02, "band_gap_eV": 2.65, "gap_is_direct": true, "least_direct_gap_eV": 2.65, "density_g_per_cm3": 6.22, "volume_Å3_per_atom": 30.99, "magnetic_order": "none", "formation_energy_with_spin_orbit_eV_per_atom": -0.909, "band_gap_with_spin_orbit_eV": 2.24, "least_direct_gap_with_spin_orbit_eV": 2.24, "dimensions_of_bonding": 3, "is_polar": false, "nearest_neighbours_Å": {"Pb–Br": 2.99, "In–Br": 3.21}, "neighbours": {"Pb1": "8 Br at 3.03 to 3.51 Å", "Pb2": "7 Br at 2.99 to 3.23 Å", "In": "8 Br at 3.21 to 3.58 Å [1 more Br at 4.10 Å]", "Br1": "4 Pb (2 at 3.08, 1 at 3.09 and 1 at 3.23 Å)", "Br2 and Br4": "3 Pb at 3.08 to 3.28 Å and 2 In at 3.31 to 3.49 Å", "Br3": "3 Pb (2 at 3.03 and 1 at 3.51 Å, the nearest two 102° apart) and 2 In at 3.49 and 3.58 Å", "Br5": "2 Pb at 2.99 and 3.04 Å and 2 In at 3.21 and 3.37 Å"}, "lowest_mixture_of_other_formulas": [{"formula": "PbBr2", "space_group": "Pnma", "share_of_atoms": 0.75, "formation_energy_eV_per_atom": -1.055, "structure_is_from": "the Materials Project"}, {"formula": "InBr", "space_group": "Cmcm", "share_of_atoms": 0.25, "formation_energy_eV_per_atom": -0.741, "structure_is_from": "the Materials Project"}], "energy_above_that_mixture_meV_per_atom": -8}, "structure": {"cell": {"a": 9.242, "b": 8.26, "c": 12.989, "beta": 90.34}, "sites": [["Pb", "4e", 0.0086, 0.014, 0.1776], ["Pb", "4e", 0.2549, 0.0742, 0.4933], ["In", "4e", 0.4898, 0.5389, 0.3308], ["Br", "4e", 0.0435, 0.6662, 0.0961], ["Br", "4e", 0.225, 0.0365, 0.9986], ["Br", "4e", 0.2298, 0.6556, 0.8124], ["Br", "4e", 0.2342, 0.187, 0.7233], ["Br", "4e", 0.4567, 0.6764, 0.0877]], "relaxed_in": "r²SCAN+rVV10", "before_relaxation": {"source": "a calculated one from the Materials Cloud three-dimensional crystals database, as copied in the data set Massive Atomic Diversity", "space_group": "P2_1/c", "cell": {"a": 9.133, "b": 8.216, "c": 12.946, "beta": 90.27}, "sites": [["Pb", "4e", 0.0081, 0.0151, 0.1786], ["Pb", "4e", 0.2543, 0.0754, 0.4934], ["In", "4e", 0.4932, 0.5354, 0.3291], ["Br", "4e", 0.0439, 0.6654, 0.0982], ["Br", "4e", 0.2263, 0.0377, 0.9983], ["Br", "4e", 0.2303, 0.6574, 0.8128], ["Br", "4e", 0.2346, 0.1899, 0.7225], ["Br", "4e", 0.4565, 0.6742, 0.0902]]}}, "notes_on_the_results": {"notes": ["Through its 8 Br, Pb1 shares faces with 2 Pb and 2 In, edges with 5 Pb, and corners with 2 Pb and 6 In. Through its 7 Br, Pb2 shares edges with 6 Pb and 4 In, and corners with 2 Pb and 2 In. Through its 8 Br, In shares faces with 2 Pb and 2 In, edges with 4 Pb and 1 In, and corners with 8 Pb.", "An estimate puts this formula's other structure higher. It rests on a stored DFT result in the DFT code's r²SCAN, shifted by a fit to the scale of the DFT code's r²SCAN+rVV10. Only the shift depends on a structure that a learned potential relaxed. The nearest is in space group I4/mcm, and is estimated to lie about 10 meV per atom higher.", "The relaxed crystal is itself among the listed phases, one built by analogy with a form of Sr₂InBr₅.", "No moments survive from a start with parallel spins.", "The band gap is direct, at Γ.", "Its band edges weren't searched for again with spin–orbit coupling, so its gap with that may be too wide."], "on_the_method": {"known_error": "On compounds with a large volume per atom in our tests, it missed measured formation enthalpies by 0.06 eV per atom and volumes by 1.7% on average. Its competing phases and elements may have used any of our builds. Put on one zero, their energies agreed within 0.13 meV per atom in nine of ten, but about one magnetic run in fifty ended in another state."}}, "run_times": {"relaxation_and_ground_state": ["The learned potential PET-MAD, first guess at the structure, which DFT may not use (32 atoms): 12 s on 4 vCPUs (Intel Xeon).", "r²SCAN+rVV10 single point (32 atoms, 12 k-points, spin-polarised): 15 s on 16 vCPUs (AMD EPYC).", "r²SCAN+rVV10 single point (32 atoms, 8 k-points): 25 s on 4 vCPUs (AMD EPYC).", "r²SCAN+rVV10 relaxation, 2 runs (32 atoms): 24 s (12 k-points, 8 steps) and 25 s (48 k-points, 2 steps) on 16 vCPUs (AMD EPYC).", "r²SCAN+rVV10 single point with band energies, 3 runs (32 atoms, 12 k-points): from 11 s (bands at 8 k-points) to 33 s (bands at 43 k-points) on 16 vCPUs (AMD EPYC), summing to 58 s.", "r²SCAN+rVV10+SOC single point with band energies (32 atoms, 8 k-points, bands at 11 k-points): 38 s on 16 vCPUs (AMD EPYC).", "Together these used 45 vCPU-minutes."]}}